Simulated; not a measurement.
{"formula": "AgTaF6", "space_group": "C2/m", "property": "band gap", "method": {"name": "HSE06, without phonons or spin–orbit coupling, but for the values that name the coupling", "program": "dft"}, "notes": ["The change that spin–orbit coupling makes to the gap is from HSE06 made self-consistent with it.", "Coordinates of k are in the reciprocal axes of the conventional cell."], "structure": {"cell": {"a": 8.174, "b": 6.468, "c": 5.407, "beta": 114.67}, "sites": [["Ag", "2a", 0, 0, 0], ["Ta", "2d", 0, 0.5, 0.5], ["F", "4i", 0.2584, 0, 0.4676], ["F", "8j", 0.0656, 0.2925, 0.7753]], "relaxed_in": "r²SCAN", "starting_structure": "a calculated one from the Alexandria database"}, "values": {"band_gap_eV": 5.46, "gap_type": "indirect", "valence_top_at": "zone-boundary point k = (1, 0, −0.5)", "conduction_bottom_at": "Γ", "least_direct_gap_eV": 5.56, "least_direct_gap_at": "zone-boundary point k = (1, 0, −0.5)", "band_gap_with_spin_orbit_eV": 5.3, "least_direct_gap_with_spin_orbit_eV": 5.36}, "ground_state": {"method": "r²SCAN", "program": "dft", "energy_above_hull_meV_per_atom": 10, "band_gap_eV": 3.91, "band_gap_with_spin_orbit_eV": 3.74, "magnetic_order": "none"}, "notes_on_the_results": {"notes": ["The remaining notes are on the crystal's structure and ground state.", "The crystal lies 10 meV per atom above another structure of this formula, a measured one (COD 1509333) in space group P4_2/mcm."], "on_the_method": {"known_error": "In our tests on ten ionic halides to which it gave 4 to 6 eV, HSE06 was 1.1 to 2.6 eV narrower than the measured band gap."}}, "run_times": {"this_property": ["HSE06 single point with band energies, 2 runs (8 atoms, 36 k-points): 8 s (bands at 1 k-point) and 9 s (bands at 8 k-points) on 16 vCPUs (AMD EPYC).", "HSE06+SOC single point with band energies (8 atoms, 36 k-points, bands at 1 k-point): 28 s on 16 vCPUs (AMD EPYC).", "Together these used 12 vCPU-minutes."]}}